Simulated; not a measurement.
{"formula": "Sr2PdZn2", "space_group": "Amm2", "property": "optical response and colour of a metal", "method": {"name": "r²SCAN", "program": "dft", "known_error": "In our tests on 21 metals, its reflectance near 633 nm missed the measured one by 4 percentage points in the median, but by 19 to 28 in copper, TiN and AuAl₂, and in an earlier test by 38 in VN."}, "notes": ["The spectrum is that of independent particles, without local fields or spin–orbit coupling. The free electrons' damping isn't calculated, but taken as 0.1 eV. The transitions between bands are smeared by 0.1 eV, and their lifetimes, which would smooth peaks and dips, are left out.", "A reflectance is a flat surface's at normal incidence, and the colour is that of its mirror reflection in daylight. They and ε are means over polarisations. The film is free-standing and has that mean ε, and the sunlight is AM1.5G. The sphere is far smaller than the wavelength, and a value for a range is a mean over photon energy. The dip is the lowest clear local minimum from 390 to 750 nm, and its place is only rough.", "The lowest plasmon is taken as the first energy at which ε₁ rises through zero with an ε₂ under 2, or under 5 if that zero is sharp. The strongest peak of energy loss can lie far higher."], "values": {"unscreened_plasma_energy_of_free_electrons_eV": 4.41, "least_unscreened_plasma_energy_over_polarisations_eV": 4.15, "polarisation_of_plasmon_and_onset": "along c", "lowest_plasmon_eV": 7.75, "interband_onset_eV": null, "reflectance_percent": {"450 nm": 45, "550 nm": 61, "633 nm": 65, "650 nm": 65}, "permittivity_at_633_nm": {"ε1": -9.6, "ε2": 9.6}, "dip_in_reflectance": {"wavelength_nm": 440, "reflectance_percent": 44}, "interband_ε2": {"0.5 eV": 66, "0.75 eV": 42, "1 eV": 25, "1.25 eV": 17, "1.5 eV": 14, "2 eV": 8.7, "3 eV": 6.7, "5 eV": 3.5}, "plasmonic_quality_−ε1/ε2_at_633_nm": 1.0, "colour_CIELAB": {"L*": 83, "a*": -3, "b*": 13, "C*": 13}, "sunlight_absorbed_by_an_opaque_piece_percent": 34, "daylight_through_a_10_nm_film_percent": 45, "width_of_hyperbolic_range_eV": 0.0, "absorption_of_a_small_sphere_in_water_um2_per_um3": {"400 to 700 nm": 32, "700 to 1350 nm": 7.2}, "mean_interband_ε2_from_800_to_2500_nm": 30}, "structure": {"cell": {"a": 4.328, "b": 4.283, "c": 13.978}, "sites": [["Sr", "2a", 0, 0, 0], ["Sr", "2a", 0, 0, 0.2581], ["Pd", "2b", 0.5, 0, 0.4338], ["Zn", "2b", 0.5, 0, 0.6251], ["Zn", "2b", 0.5, 0, 0.8246]], "relaxed_in": "r²SCAN", "starting_structure": "a calculated one from the Alexandria database"}, "ground_state": {"method": "r²SCAN", "program": "dft", "energy_above_hull_meV_per_atom": 50, "magnetic_order": "none"}, "notes_on_the_results": {"notes": ["The free electrons' plasma energy is 4.41 eV (4.2 along a, 4.1 along b and 4.8 along c). The plasmon is given for light polarised along c, where the crystal conducts best. With the transitions between bands, the lowest plasmon lies at 7.75 eV, where that polarisation's ε₁ rises through zero and ε₂, with the free electrons' part, is 1.3. By axis, the lowest plasmons are: none under 8 eV (a zero at 2.69 eV is too damped) along a, none under 8 eV (a zero at 6.01 eV is too damped) along b and 7.75 eV along c.", "For light polarised along c, the ε₂ of the transitions between bands is already over 1 at 0.3 eV, the lowest energy that is looked at, so no onset is given. A clear window, in which it stays under 1 just above the plasmon, is looked for only where the plasmon lies under 5 eV.", "At 633 nm, by axis, ε is −2.8 + 8.3i along a, −9.2 + 13i along b and −17 + 7.0i along c. Depending on the polarisation, it reflects 48% along a, 64% along b and 84% along c, a contrast of 36 points.", "Between 0.5 and 5 eV, a small sphere of it in water absorbs with its most prominent peak at 2.68 eV, where its cross-section for each volume is 52 μm² per μm³ and ε is −4.1 + 3.6i for the polarisation that absorbs most. By 5 eV that cross-section has risen further, to 99. The sphere's plasmon needs ε₁ near −3.5 and a small ε₂.", "From 7.33 eV to 8 eV, the highest that is looked at, ε₁ is negative for one polarisation and positive for another, and that is the widest of several such stretches. But to count as hyperbolic it has to be larger in size than ε₂ in both, and no such range is 0.05 eV wide. Within that stretch it comes nearest at 7.99 eV, where ε is −0.18 + 2.2i along a, −0.11 + 1.6i along b and 0.10 + 1.3i along c.", "The remaining notes are on the crystal's structure and ground state.", "Another structure of this formula, one from Alexandria in space group C2/m, lies 41 meV per atom below the crystal."]}, "run_times": {"this_property": ["r²SCAN single point with independent-particle optics (5 atoms, 480 k-points, 240-point k-mesh for the optics, 84 bands, k·p interpolation between the k-points): 1.8 min on 4 vCPUs (Intel Xeon)."]}}